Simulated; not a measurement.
{"formula": "Ta5V5Si6", "space_group": "Amm2", "property": "orbital make-up of the electronic states", "method": {"name": "r²SCAN, with Löwdin's projections of the states", "program": "our DFT code", "known_error": "In our tests on 61 crystals, our DFT code and VASP agreed within 0.05 eV on a centre and 1 point on a share nine times in ten, but another choice of orbitals often changes a share by 10 to 60% of itself, and typically moves a centre by 0.1 eV, or by 0.3 for an early metal's d and 0.7 for a metal's p."}, "notes": ["Our DFT code projects the states on free atoms' orbitals, made orthogonal by Löwdin's method, and our own script averages over energy, so counts and shares are approximate.", "A shell's centre is the mean energy of the middle 80% of its filled states, over all its element's atoms, and its marks are the means around their 10% and 90% points. Its count includes its share of the bonds, so a formally empty shell has one too.", "Energies are from the Fermi level, and states are counted down to −17 eV. A shell may have gaps between its marks, so its centre is a mean and needn't be a level. Weight in a distant band can pull a mark far out, and the centre too.", "Densities of states are of both spins, and are converged to about 5%, except beside narrow peaks and in dips. Those at the Fermi level are averaged over about 0.1 eV, so beside a steep edge they take in its tail.", "The rest of the states lies in shells that aren't named, such as most elements' outer s, or in no orbital, as between the atoms. Most metals' empty p shells aren't projected on, so their neighbours' counts and shares take in part of that weight.", "These states are calculated without spin–orbit coupling, which would split Ta 5d.", "The remaining notes are on the crystal's structure and ground state.", "r²SCAN can give a metal moments that are too large, or that the real one lacks, and can choose the wrong order."], "caution": "The crystal's structure or ground state is in some doubt; see the notes after the results.", "structure": {"cell": {"a": 4.929, "b": 12.657, "c": 7.344}, "sites": [["Ta", "2a", 0, 0, 0], ["Ta", "4d", 0, 0.1169, 0.3549], ["Ta", "4e", 0.5, 0.1246, 0.1122], ["V", "2b", 0.5, 0, 0.4909], ["V", "8f", 0.2519, 0.1678, 0.74], ["Si", "2a", 0, 0, 0.6437], ["Si", "2b", 0.5, 0, 0.8306], ["Si", "4d", 0, 0.2043, 0.0347], ["Si", "4e", 0.5, 0.1956, 0.4403]], "relaxed_in": "r²SCAN", "starting_structure": "a calculated one from the Alexandria database"}, "values": {"filled_shells": {"Ta 5d": {"electrons_per_atom": 4.2, "centre_eV": -2.68, "lower_mark_eV": -6.3, "upper_mark_eV": -0.5}, "V 3d": {"electrons_per_atom": 4.0, "centre_eV": -2.02, "lower_mark_eV": -4.9, "upper_mark_eV": -0.4}, "Si 3p": {"electrons_per_atom": 3.0, "centre_eV": -4.0, "lower_mark_eV": -7.0, "upper_mark_eV": -2.0}}, "states_at_the_fermi_level_per_eV_per_atom": 0.53, "mean_states_per_eV_per_atom_in_ranges_from_the_fermi_level": {"−1.5 to 0 eV": 0.58, "−0.3 to 0 eV": 0.55, "0 to 0.3 eV": 0.59, "0 to 1.5 eV": 0.73}, "shares_at_the_fermi_level_percent": {"V 3d": 45, "Ta 5d": 43, "Si 3p": 5, "the rest": 7}, "states_at_the_fermi_level_per_eV_per_atom_of_its_element": {"Ta 5d": 0.73, "V 3d": 0.76, "Si 3p": 0.068}}, "ground_state": {"method": "r²SCAN", "program": "our DFT code", "energy_above_hull_meV_per_atom": 12, "magnetic_order": "ferromagnetic", "kind_of_order_is_decided_in_this_method": false}, "notes_on_the_results": {"notes": ["Within 1.5 eV of the Fermi level the density of states, per eV and atom and averaged over about 0.1 eV, is highest (0.92) at +1.30 eV. Within 1.5 eV of the Fermi level it is lowest (0.45) at −1.00 eV.", "The remaining notes are on the crystal's structure and ground state.", "The magnetic order is undecided, since the lowest states are too close to rank with confidence."]}, "run_times": {"this_property": ["Our DFT code, r²SCAN single point with density of states (16 atoms, 252 k-points, 1,573-point k-mesh for the density of states, spin-polarised): 2.9 min on 16 vCPUs (AMD EPYC)."]}}